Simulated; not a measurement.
{"formula": "AgMoO2(PO4)", "space_group": "P2_1/c", "property": "electric field gradients and quadrupole couplings", "method": {"name": "r²SCAN", "program": "dft", "known_error": "In our tests on 74 crystals, 83 quadrupole couplings of various elements lay typically 10% from the measured ones, and within 25% four times in five, though small ones can be far off."}, "notes": ["The gradients are for atoms at rest. Vzz is the tensor's principal value of largest size. A coupling is the size of eQVzz/h, for the isotope's tabulated quadrupole moment Q (Stone, IAEA, INDC(NDS)-0833, 2021). A site's number counts its element's sites in the structure's order.", "The remaining notes are on the crystal's structure and ground state.", "r²SCAN puts Cu's and Ag's filled d levels too high, so such a compound's gap is typically 0.8 to 1.5 eV too narrow, and can close."], "caution": "Some of these results are doubtful; see the notes after them.", "values": {"sites": {"Ag1": {"Vzz_1e21_V_per_m2": -4.53, "asymmetry": 0.69}, "Ag2": {"Vzz_1e21_V_per_m2": -6.29, "asymmetry": 0.77}, "Mo1": {"Vzz_1e21_V_per_m2": -9.17, "asymmetry": 0.43, "isotope": "95Mo", "quadrupole_coupling_size_MHz": 4.88, "highest_NQR_line_MHz": 1.42}, "Mo2": {"Vzz_1e21_V_per_m2": -10.7, "asymmetry": 0.86, "isotope": "95Mo", "quadrupole_coupling_size_MHz": 5.7, "highest_NQR_line_MHz": 1.54}, "P1": {"Vzz_1e21_V_per_m2": -1.22, "asymmetry": 0.58}, "P2": {"Vzz_1e21_V_per_m2": -1.67, "asymmetry": 0.26}, "O1": {"Vzz_1e21_V_per_m2": 4.71, "asymmetry": 0.8, "Vzz_axis": "at 88° to its shortest bond (to Mo)", "isotope": "17O", "quadrupole_coupling_size_MHz": 2.92, "highest_NQR_line_MHz": 0.797}, "O2": {"Vzz_1e21_V_per_m2": 10.4, "asymmetry": 0.18, "Vzz_axis": "towards a neighbouring P", "isotope": "17O", "quadrupole_coupling_size_MHz": 6.43, "highest_NQR_line_MHz": 1.92}, "O3": {"Vzz_1e21_V_per_m2": 5.36, "asymmetry": 0.21, "Vzz_axis": "at 88° to its shortest bond (to Mo)", "isotope": "17O", "quadrupole_coupling_size_MHz": 3.32, "highest_NQR_line_MHz": 0.987}, "O4": {"Vzz_1e21_V_per_m2": 10.1, "asymmetry": 0.24, "Vzz_axis": "at 14° to its shortest bond (to P)", "isotope": "17O", "quadrupole_coupling_size_MHz": 6.24, "highest_NQR_line_MHz": 1.85}, "O5": {"Vzz_1e21_V_per_m2": 8.68, "asymmetry": 0.15, "Vzz_axis": "towards a neighbouring P", "isotope": "17O", "quadrupole_coupling_size_MHz": 5.37, "highest_NQR_line_MHz": 1.61}, "O6": {"Vzz_1e21_V_per_m2": 5.24, "asymmetry": 0.63, "Vzz_axis": "at 88° to its shortest bond (to Mo)", "isotope": "17O", "quadrupole_coupling_size_MHz": 3.24, "highest_NQR_line_MHz": 0.912}, "O7": {"Vzz_1e21_V_per_m2": 8.56, "asymmetry": 0.45, "Vzz_axis": "towards a neighbouring P", "isotope": "17O", "quadrupole_coupling_size_MHz": 5.3, "highest_NQR_line_MHz": 1.53}, "O8": {"Vzz_1e21_V_per_m2": 9.69, "asymmetry": 0.23, "Vzz_axis": "at 15° to its shortest bond (to P)", "isotope": "17O", "quadrupole_coupling_size_MHz": 6.0, "highest_NQR_line_MHz": 1.78}, "O9": {"Vzz_1e21_V_per_m2": 9.21, "asymmetry": 0.4, "Vzz_axis": "towards a neighbouring P", "isotope": "17O", "quadrupole_coupling_size_MHz": 5.7, "highest_NQR_line_MHz": 1.66}, "O10": {"Vzz_1e21_V_per_m2": 4.24, "asymmetry": 0.62, "Vzz_axis": "at 80° to its shortest bond (to Mo)", "isotope": "17O", "quadrupole_coupling_size_MHz": 2.62, "highest_NQR_line_MHz": 0.739}, "O11": {"Vzz_1e21_V_per_m2": 10.2, "asymmetry": 0.26, "Vzz_axis": "at 13° to its shortest bond (to P)", "isotope": "17O", "quadrupole_coupling_size_MHz": 6.34, "highest_NQR_line_MHz": 1.88}, "O12": {"Vzz_1e21_V_per_m2": 9.29, "asymmetry": 0.02, "Vzz_axis": "towards a neighbouring P", "isotope": "17O", "quadrupole_coupling_size_MHz": 5.75, "highest_NQR_line_MHz": 1.73}}}, "structure": {"cell": {"a": 6.346, "b": 11.924, "c": 13.408, "beta": 115.66}, "sites": [["Ag", "4e", 0.0829, 0.213, 0.1255], ["Ag", "4e", 0.3725, 0.7019, 0.8587], ["Mo", "4e", 0.1438, 0.1014, 0.8851], ["Mo", "4e", 0.3759, 0.6019, 0.1311], ["P", "4e", 0.1897, 0.1129, 0.4356], ["P", "4e", 0.3663, 0.5414, 0.6233], ["O", "4e", 0.0373, 0.1644, 0.7556], ["O", "4e", 0.0626, 0.5683, 0.1208], ["O", "4e", 0.1072, 0.9613, 0.8581], ["O", "4e", 0.1492, 0.6164, 0.5959], ["O", "4e", 0.1957, 0.2374, 0.4656], ["O", "4e", 0.2741, 0.6752, 0.0078], ["O", "4e", 0.2918, 0.0704, 0.0624], ["O", "4e", 0.2955, 0.096, 0.3526], ["O", "4e", 0.3342, 0.0509, 0.5429], ["O", "4e", 0.444, 0.7037, 0.2316], ["O", "4e", 0.4765, 0.1083, 0.9174], ["O", "4e", 0.4961, 0.5248, 0.7476]], "relaxed_in": "r²SCAN", "starting_structure": "a calculated one from the Materials Project"}, "ground_state": {"method": "r²SCAN", "program": "dft", "energy_above_hull_meV_per_atom": 0, "magnetic_order": "none"}, "notes_on_the_results": {"notes": ["By Löwdin's projections, O11's p orbital along the axis of Vzz holds 1.52 electrons, and the two across it 1.76 each on average; O2's p orbital along the axis of Vzz holds 1.52 electrons, and the two across it 1.76 each on average; O4's p orbital along the axis of Vzz holds 1.52 electrons, and the two across it 1.77 each on average. These counts move charge from anions to cations, so they compare only between sites with like neighbours, and to about 0.03 electron. In our tests such counts followed large changes of a gradient, but not always those of about 10%.", "Where the asymmetry is near 1, Vzz's sign and axis say little."]}, "run_times": {"this_property": ["r²SCAN single point with electric field gradients (72 atoms, 54 k-points): 46 s on 16 vCPUs (AMD EPYC).", "r²SCAN single point (72 atoms, 54 k-points): 77 s on 16 vCPUs (AMD EPYC).", "Together these used 33 vCPU-minutes."]}}